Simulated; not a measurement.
{"defect": "interstitial O", "place": "2.9 Å into the amorphous SiO₂ from interface 2, strained Si₀.₇₅Ge₀.₂₅(001) under SiO₂", "stack": "SiO₂ on strained Si₀.₇₅Ge₀.₂₅(001)", "series": ["interstitial O in a stack of SiO₂ on strained Si₀.₇₅Ge₀.₂₅(001), by its depth at interface 2, strained Si₀.₇₅Ge₀.₂₅(001) under SiO₂"], "model": "The clean cell has 208 atoms and is 10.9 × 10.9 Å in the plane. It repeats 18 Å of Si₀.₇₅Ge₀.₂₅ and 12 Å of amorphous SiO₂, with no vacuum. In the plane the Si₀.₇₅Ge₀.₂₅ has r²SCAN's lattice constant of Si (a = 5.444 Å). The alloy is ordered, but its atoms that bond to the film's anions are all Si, and so are those that bear H. Its band edges are those of a 16-atom cell of another order, which in r²SCAN lay within 0.06 eV (about 10% of the gap) of the mean of six random 64-atom ones. The film is one small, fully bonded network of about 2.2 g/cm³, which stands in for the glass. The channel's atoms with one, two and three bonds to O number 2, 5 and 2 at interface 1, and 2, 5 and 0 at interface 2. The cell has the bonds of a model of SiO₂ on Si(001). That is one of 48 networks that were annealed by switching bonds under a model of springs, with six H atoms on chosen sorts of site. The learned potential PET-MAD relaxed the lowest, and r²SCAN chose among eight for a low energy, a clean gap, a small field in the channel and a usual density. The cell was aged until 47 anneals and pushes with PET-MAD proposed nothing that r²SCAN put 0.01 eV lower. r²SCAN then relaxed its atoms and its period. A real interface has many local structures, and this is only one. The disorder of so small a cell leaves a built-in field of about 0.5 V/nm in the film, in HSE06, which shifts its levels with depth. The alloy's order has two planes of pure Si and two of half Ge in turn, which a trend with depth will follow. The three planes beside interface 2 have no Ge.", "method": "Plane-wave PAW DFT in our DFT code, with waves that fade out about a cutoff of 510 eV and end at 561, the one k-point (¼, ¼, ¼) and 0.01 eV of Gaussian smearing. The meta-GGA r²SCAN and the screened hybrid HSE06 each relaxed all the atoms, at a fixed lattice. The learned potential PET-MAD, which knows no charge, relaxed 76 starts near this site and proposed 8 forms. Rough neutral single points, and then the relaxed states' orbitals, suggested which charges could be stable with the Fermi level between about -1.6 and 2.5 eV on HSE06's scale below. No charge past ±4 was tried, nor past ±2 in a cell that differs from the clean one only by an O atom or an added H. r²SCAN relaxed the likeliest forms, and some that were built by rule, with the charge 0. That search had two rounds, whose starts and forms are counted together, repeats included. The second had more and other distortions, and handed up to twice as many forms to r²SCAN. HSE06 relaxed the lowest of them and further starts, with the charge 0. Each charge's lowest state was then solved again, in every functional, with a free spin and a search for lower electronic states. A charge counts only if it stays at the defect. Its periodic images are removed by this study's own solution of Komsa and Pasquarello's model, with a Gaussian charge and a fitted dipole between layers of calculated permittivity, lined up at the far atoms. As a check, HSE06 relaxed each state again in a cell of twice the area, without that search. A layer's band edges are calculated apart, in the same functional on a k-mesh, and lined up by the potential at its inner atoms. They are the bulk material's, and lack a thin layer's confinement, though a monolayer's are those of the lone sheet. A crystal's have r²SCAN's shift from spin–orbit coupling, which nothing else has, and a glass's lie in the tails of its bands. No energy has vibrations or temperature.", "known_errors": "Against 10 measured levels of dangling bonds at Si and SiC under SiO₂, HSE06 was 0.58 eV off on average (28% of the gap). That failed our check, as it did no better between like cases than predicting no change. On Si its +1/0 levels were on average 0.31 eV too low (28%), and its 0/−1 levels 0.13 eV too high (12%). On SiC those of a C adatom over a second-layer C, which may not be the measured centre, were 2.01 eV too high (62%). Against 46 measured levels of main-group defects in bulk crystals, placed in the middle of such stacks' channels, HSE06 gave a value for 43, and was 0.13 eV off on average (7% of the gap). That missed our marks, but beat predicting no change between like cases. Against 24 measured levels of transition metals placed likewise, HSE06 was 0.18 eV off on average (13% of the gap). That passed our check. Against 9 measured levels in insulators, which are less surely assigned, HSE06 gave a value for 7, and was 0.54 eV off on average (8% of the insulator's calculated gap), mostly too low. That missed our marks, but beat predicting no change between like cases. Against 36 measured valence offsets at insulators, HSE06 was 0.73 eV off on average (36% of their size), mostly too low. That missed our marks, but beat predicting no change between like cases. HSE06's isotropic hyperfine couplings were a median of 22% from 9 measured ones. That missed our marks, but beat predicting no change between like cases. A 4×4 k-mesh moved r²SCAN's formation energies of seven defects by up to 0.03 eV (about 1%) in a stack on Si that is 12 Å wide, and a Si vacancy's by 0.18 eV (about 5%) in one of 11 Å. The search for forms had one round unless the method says two, and it can miss a lower one, above all in a glass. After one round, a harder search put some charge over 0.1 eV lower in r²SCAN in 18 of 70 random defects, by 0.55 eV on average (19% of those formation energies) and up to 1.3. After two, a third round did so in 8 of 50 others, by 0.47 eV on average (23% of those formation energies) and up to 1.0. A state with fewer than two unpaired electrons had our DFT code's light search for lower electronic states, and its standard one lowered none of 180 such states. In 139 defects, VASP's r²SCAN levels on the same structures differed by 0.02 eV on average (0.8% of the first layer's HSE06 gap).", "notes": ["In HSE06 no charge that was tried stayed at the defect.", "The defect may have further levels in its own layer's wider gap, since a charge whose orbital lies in the bands of Si₀.₇₅Ge₀.₂₅ can't be kept on it here."], "conventions": "Edges, levels and orbitals count from each functional's own valence edge of Si₀.₇₅Ge₀.₂₅, where that layer comes nearest to the defect. A formation energy has the Fermi level there, and exchanges atoms with O₂ molecules. Atoms keep their numbers in the clean stack. The near atoms' places count from the defect's centre, with z across the layers. Each is at its periodic image nearest that, so a bond may cross the cell's edge. An IAO charge is an atom's charge in our DFT code's intrinsic atomic orbitals.", "band_edges_eV": {"HSE06": {"Si₀.₇₅Ge₀.₂₅": {"valence": 0.0, "conduction": 0.91}, "amorphous SiO₂": {"valence": -4.22, "conduction": 3.25}}, "HISS": {"Si₀.₇₅Ge₀.₂₅": {"valence": 0.0, "conduction": 1.17}, "amorphous SiO₂": {"valence": -4.74, "conduction": 3.81}}, "TASK": {"Si₀.₇₅Ge₀.₂₅": {"valence": 0.0, "conduction": 0.84}, "amorphous SiO₂": {"valence": -3.97, "conduction": 4.52}}, "r²SCAN": {"Si₀.₇₅Ge₀.₂₅": {"valence": 0.0, "conduction": 0.57}, "amorphous SiO₂": {"valence": -3.6, "conduction": 2.76}}, "G₀W₀ from HSE06, in the bulk crystal, on HSE06's scale, with no like correction to the defect's levels": {"known_error": "G₀W₀'s edges aren't shown to be better than the hybrids'. It has no vertex terms or vibrations, its gap of Si is 1.41 eV, or 26% over the 1.12 measured at room temperature, and a start from r²SCAN made seven crystals' gaps 6 to 15% narrower.", "Si₀.₇₅Ge₀.₂₅": {"valence": -0.55, "conduction": 0.63}}}, "lowest held charges as the Fermi level rises through the gap of Si₀.₇₅Ge₀.₂₅": {"HSE06": [], "HISS": [], "TASK": [], "r²SCAN": []}, "to_add_to_HSE06's_formation_energies_eV": {"with O from amorphous SiO₂ that is in equilibrium with the element Si": 4.29}, "charges_tried_and_not_held": {"HSE06": {"0": "the charge or a change of bonds went elsewhere in the stack"}, "r²SCAN": {"0": "the charge or a change of bonds went elsewhere in the stack"}}, "run_times": ["r²SCAN relaxation in our DFT code, 3 runs (208 to 209 atoms): 37 to 228 s each on 16 vCPUs (AMD EPYC, AMD EPYC 9755, Intel Xeon).", "search of the defect's forms with the learned potential PET-MAD, 2 runs (209 atoms): 1,224 to 1,253 s each on 16 vCPUs (AMD EPYC).", "r²SCAN single point with a search for lower states in our DFT code (208 atoms): 97 s on 16 vCPUs (AMD EPYC).", "r²SCAN rough single points on the proposed forms in our DFT code, 2 runs (209 atoms): 62 to 69 s each on 16 vCPUs (AMD EPYC).", "HSE06 relaxation in our DFT code (208 atoms): 221 s on 16 vCPUs (AMD EPYC).", "HSE06 single point with a search for lower states in our DFT code (208 atoms): 34 s on one H100.", "HSE06 relaxation in our DFT code (209 atoms): 15 s on one H100.", "HISS single point with a search for lower states in our DFT code (208 atoms): 58 s on one H200.", "TASK single point with a search for lower states in our DFT code (208 atoms): 91 s on 16 vCPUs (AMD EPYC)."]}